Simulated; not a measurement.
{"formula": "KAu(IO3)4", "space_group": "C2", "property": "point defect", "of": {"defect": "Ba on K's site"}, "method": {"name": "r²SCAN supercell at one k-point, searched from several starting structures in PBEsol, corrected for its size, and set against HSE06's band edges", "program": "VASP 6.6.1, with our DFT code for the band edges and the permittivity, and pydefect 0.10.1 for the correction"}, "notes": ["Charges from +1 to −1 were calculated, in a supercell of 72 atoms whose images lie 10.0 Å apart. There, at one mean-value k-point, away from Γ, VASP relaxed ten defect structures with PBEsol, and then, with r²SCAN, the best at each charge that the defect held. A relaxation stops, often at its first step in the second functional, once it is predicted to gain under 4 meV more in the first or 8 meV in the second, and that gain is counted. One that runs out of steps may have up to 50 meV left. The size correction (after Kumagai and Oba) uses a static permittivity of 6.8 to 11.2 by axis.", "Only the nearest neighbours are listed, so longer bonds may be left out.", "The remaining notes are on the crystal's structure and ground state.", "In our tests on compounds of Rh, Ir, Pd, Pt or Au with oxygen or a halogen, the gap in r²SCAN was typically 30 to 50% narrower than HSE06's, which may itself be too wide."], "caution": "Some of these results are doubtful; see the notes after them.", "values": {"stable_charges": null, "transition_levels": null, "formation_energy_with_fermi_level_at_valence_band_top_eV": null, "formation_energy_with_fermi_level_in_mid_gap_eV": null}, "structure": {"cell": {"a": 13.477, "b": 5.485, "c": 8.373, "beta": 108.96}, "sites": [["K", "2a", 0, -0.008, 0], ["Au", "2b", 0, 0.8187, 0.5], ["I", "4c", 0.1533, 0.506, 0.3423], ["I", "4c", 0.1786, 0.5553, 0.8341], ["O", "4c", 0.0263, 0.4297, 0.1983], ["O", "4c", 0.1029, 0.8366, 0.7308], ["O", "4c", 0.1177, 0.82, 0.4043], ["O", "4c", 0.15, 0.3466, 0.5291], ["O", "4c", 0.1984, 0.1473, 0.1888], ["O", "4c", 0.1962, 0.6819, 0.0409]], "relaxed_in": "r²SCAN", "starting_structure": "a calculated one from the Materials Project"}, "ground_state": {"method": "r²SCAN", "program": "our DFT code", "energy_above_hull_meV_per_atom": 0, "magnetic_order": "none"}, "notes_on_the_results": {"notes": ["The band edges are HSE06's, by our DFT code, 3.7 eV apart. Aligned by the mean electrostatic potential, HSE06's valence-band top lies 0.69 eV below r²SCAN's, and its conduction-band bottom 0.44 eV above r²SCAN's, whose gap is 2.61 eV with the supercell's settings. These values leave out spin–orbit coupling, which widens the ground state's gap by 0.02 eV. Unless it is said below, a deep level stays put while those edges move, so its depth changes by that edge's shift.", "The defect's levels aren't settled, since at a charge of −1 a run didn't finish or didn't settle.", "The study goes on without counting those runs of the defect, so none of the numbers below is settled. That leaves no calculated state at a charge of −1, though one there may be stable. It may lie far lower, so any formation energy below may be far too high, and any charge beyond those that were calculated is a guess. As the Fermi level rises through the gap, the defect's charge goes from +1 to 0. (+1/0) lies 2.51 eV above the valence-band top and 1.23 eV below the conduction-band bottom: its electron traps itself on a single Au (one with 4 O neighbours). That comes from the closed shell's own orbital, counted from the band edge, which avoids the self-interaction that spreads such a carrier. This level moves with that edge, so HSE06's shift is no part of its depth. In our tests an electron that spreads this far over its neighbours came out up to 1 eV deeper than in HSE06, where that charge often wasn't stable.", "At a charge of +1, it has 12 O at 2.78 to 3.34 Å, where K had 10 O at 2.76 to 3.37 Å. At a charge of 0 the defect has the trapped electron. 45% of its orbital is on one Au, with 40% in all on four O nearby. The Au's 4 bonds to O, of 1.99 Å, lengthen by 0.12 Å.", "Formation energy, not settled: 0.06 eV with the Fermi level in mid-gap (−1.81 eV at the valence-band top and 0.71 eV at the conduction-band bottom), with chemical potentials, counted from the elements at 0 K, of −8.56 eV for Ba and −4.46 eV for K, in equilibrium with solid K₂Au(IO₃)₅ from the Materials Project, solid Au₂O₃ from the Materials Project and solid Ba(IO₃)₂ from the Materials Project. By these energies the crystal can't form from I₂ and O₂ at 1000 K and 1 bar (−1.06 eV for I and −1.10 eV for O), so the growth that needs the least of those gases is taken, whether or not it is the best. Where the energy is below zero, the defect would form until it had moved the Fermi level.", "At a charge of 0 the defect can capture a hole from the valence-band top, which frees 2.51 eV. Its luminescence isn't settled, since its levels aren't, so these numbers are only for information. The atoms then move, by 2.9 amu^½ Å in mass-weighted distance, and give 0.87 eV to phonons, so the emission peaks at 1.64 eV. Of that relaxation, 0.24 eV is the correction for the cell's size, mostly for the ions' polarisation beyond it. The motion and its forces are only those within the cell. By the forces that set off that motion, the phonons' mean energy is 64 meV, and so the Huang–Rhys factor is 14. That makes the band 0.55 eV wide at half its height in the cold, and 0.60 eV at 300 K. The two states' parabolas cross 0.77 eV up, which is the classical barrier to capture without light. Any error in HSE06's gap passes into these energies.", "At a charge of −1 at least one starting structure didn't settle, or rearranged the whole cell, and is left out. At a charge of −1 the extra electrons spread widely from each of the search's usual starting structures that settled in PBEsol, whose conduction band lies too low. So four distorted starting structures were relaxed again at a k-point where that band lies 0.06 eV higher. The lowest structure that kept those electrons localised gave no such state back at the usual k-point, with its atoms held. A DX centre isn't ruled out.", "Another form of this crystal is 2 meV per atom lower, so this one may be unstable to a distortion that this supercell can't hold."], "on_the_method": {"known_error": "Twenty donors' levels were 0.15 eV from measured ones on average, but the seven deeper than 0.1 eV were 0.4 off and the worst 1.4; formation energies were 0.5 eV off for Schottky and Frenkel pairs, nearly all in halides, and a like calculation of neutral oxygen vacancies was 0.8 eV off."}}, "run_times": {"this_property": ["Our DFT code, r²SCAN single point (18 atoms, 36 k-points): 22 s on 4 vCPUs (Intel Xeon).", "Our DFT code, HSE06 single point with band energies (18 atoms, 36 k-points, bands at 3 k-points): 4.1 min on 16 vCPUs (Intel Xeon).", "Our DFT code, r²SCAN single point with band energies (18 atoms, 72 k-points, bands at 4 k-points): 38 s on 4 vCPUs (Intel Xeon).", "Our DFT code, r²SCAN DFPT Γ-point phonons, permittivity and Born charges with their ground state (18 atoms, 50 k-points, further k-points of its own for the field's response): 96 s on 16 vCPUs (Intel Xeon).", "pydefect, finite-size charge corrections, 13 runs: 2 to 3 s each on 4 vCPUs, summing to 32 s.", "Its runs, timed or not, include those on the perfect crystal, and any on an element, but not those behind its hull of competing phases."]}}